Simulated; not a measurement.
{"formula": "Gd3AlO6", "space_group": "Cmc2_1", "property": "magnetic ordering temperature, exchange couplings and magnons", "method": {"name": "r²SCAN fit to collinear orders' energies, with a classical Monte Carlo", "program": "The DFT code and UppASD 6.0.2", "known_error": "Our tests had too few crystals with such spins to give its error."}, "notes": ["These values belong to the calculated collinear order, which may well not be the real one, and another order would have others.", "The couplings are from the energies of collinear orders, with the relaxed crystal held. 22 runs were made, in cells of up to 40 atoms. The k-meshes have 24 to 48 points.", "The model leaves out anisotropy, which can hold a collinear order against a small gain.", "The Curie–Weiss temperature is much rougher than an ordering temperature, and can have the wrong sign where couplings compete.", "A coupling's neighbours are the number of such pairs that an atom of its first site has, on average.", "With the same couplings, quantum spins S would have mean-field and Curie–Weiss temperatures (S + 1)/S times as large as these classical ones.", "The model leaves out the spins' dipolar energy, which matters where they order at a few kelvin.", "An element's sites are numbered as they come in the structure.", "The remaining notes are on the crystal's structure and ground state.", "The gap in r²SCAN is typically 20 to 30% too narrow, by our tests.", "r²SCAN can choose the wrong magnetic order, or give one to a crystal that really has none."], "caution": "Some of these results are doubtful; see the notes after them.", "values": {"neel_temperature_K": null, "mean_field_temperature_K": null, "curie_weiss_temperature_K": -19, "model_keeps_the_order": false, "magnon_bandwidth_meV": null, "mean_spins_with_what_they_induce_μB": {"Gd1": 7.0, "Gd2": 7.0}, "chief_couplings": [{"pair": "Gd2–Gd2", "distance_Å": 3.44, "neighbours": 1, "spins": "parallel", "J_meV": -0.17}, {"pair": "Gd2–Gd2", "distance_Å": 3.61, "neighbours": 2, "spins": "opposed", "J_meV": -0.47}, {"pair": "Gd2–Gd2", "distance_Å": 4.34, "neighbours": 2, "spins": "opposed", "J_meV": 0.04}, {"pair": "Gd2–Gd2", "distance_Å": 4.99, "neighbours": 2, "spins": "opposed", "J_meV": -0.04}, {"pair": "Gd2–Gd2", "distance_Å": 6.15, "neighbours": 2, "spins": "opposed", "J_meV": 0.01}, {"pair": "Gd1–Gd1", "distance_Å": 3.58, "neighbours": 2, "spins": "opposed", "J_meV": -0.93}, {"pair": "Gd1–Gd2", "distance_Å": 3.63, "neighbours": 2, "spins": "opposed", "J_meV": -1.11}, {"pair": "Gd1–Gd2", "distance_Å": 3.68, "neighbours": 2, "spins": "opposed", "J_meV": -0.57}, {"pair": "Gd1–Gd2", "distance_Å": 3.71, "neighbours": 2, "spins": "parallel", "J_meV": -0.69}, {"pair": "Gd1–Gd2", "distance_Å": 4.04, "neighbours": 2, "spins": "parallel", "J_meV": -0.25}]}, "structure": {"cell": {"a": 8.952, "b": 11.218, "c": 5.43}, "sites": [["Gd", "4a", 0, 0.1042, 0], ["Gd", "8b", 0.1923, 0.3938, 0.0431], ["Al", "4a", 0, 0.3062, 0.58], ["O", "4a", 0, 0.2861, 0.2573], ["O", "4a", 0, 0.454, 0.7], ["O", "8b", 0.1518, 0.2394, 0.7399], ["O", "8b", 0.16, 0.0142, 0.2737]], "relaxed_in": "r²SCAN", "starting_structure": "a calculated one from the Open Quantum Materials Database"}, "ground_state": {"method": "r²SCAN", "program": "dft", "energy_above_hull_meV_per_atom": 12, "magnetic_order": "antiferromagnetic", "kind_of_order_is_decided_in_this_method": false}, "notes_on_the_results": {"notes": ["They are fitted to E = −Σ J e·e over pairs of unit vectors, so a positive J favours parallel spins. There are 16 couplings, out to 6.2 Å, which take in those of longer bonds. Of the couplings, 6 are too small to tell from none, and taken as none. The fit misses the energies by 0.01 meV per spin, where those energies span 3.5 meV per spin.", "All of one atom's couplings add up to: Gd1 +3.35, Gd2 +1.50 meV. In such a sum each counts as positive where it favours this order. In the model, parallel spins lie 3.5 meV per spin above this order, with the structure held.", "Cooled in UppASD, the model ends in a spiral or canted state, 0.04 meV per spin below this order. That gain is 3.8% of the cooled state's energy. In that state the Gd2–Gd2 pairs at 3.61 Å that are opposed in this order have a mean cosine of −0.31, and the Gd1–Gd2 pairs at 3.71 Å that are parallel in this order have a mean cosine of +0.02.", "In a classical Monte Carlo (UppASD) the cooled state orders at 2.6 K, against 9.7 K in mean field. Since that state isn't the collinear order that was calculated, neither of its temperatures is given as a value.", "The remaining notes are on the crystal's structure and ground state.", "The magnetic order is undecided, since the lowest states are too close to rank with confidence.", "The gap depends on the order: in r²SCAN and on the same k-points, another state, with a net moment of 7.0 μB per formula unit, has a gap that is 0.08 eV narrower."]}, "run_times": {"this_property": ["r²SCAN single point, 6 runs (20 atoms, 48 k-points, spin-polarised): 48 to 69 s each on 4 vCPUs (AMD EPYC), summing to 5.6 min.", "r²SCAN single point, 16 runs (spin-polarised): from 27 s to 3.6 min (both of those: 40 atoms, 24 k-points) on 16 vCPUs, summing to 15 min.", "UppASD, classical Heisenberg Monte Carlo temperature scan with the model's ground state (6 spins and 36 couplings per cell, supercells of some thousands of spins): 19 s on 16 vCPUs (Intel Xeon).", "Together these used 4.4 vCPU-hours."]}}